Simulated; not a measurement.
{"formula": "CuSCN", "space_group": "R3m", "property": "point defect", "of": {"defect": "interstitial Cu"}, "method": {"name": "HSE06 supercell at one k-point, with the atoms held where r²SCAN left them after a search in PBEsol, and corrected for its size", "program": "VASP 6.6.1, with our DFT code for the band gap and the permittivities, and pydefect 0.10.1 for the correction", "known_error": "This sort of defect wasn't checked systematically, but donors' levels deeper than 0.1 eV were 0.3 eV from measured ones on average, and anion vacancies' 0.5 eV."}, "notes": ["Charges from +3 to −3 were calculated, in a supercell of 48 atoms whose images lie 9.6 Å apart. There, at one mean-value k-point, away from Γ, VASP relaxed 14 defect structures with PBEsol, and then, with r²SCAN, the best at each charge that the defect held. A relaxation stops, often at its first step in the second functional, once it is predicted to gain under 4 meV more in the first or 8 meV in the second, and that gain is counted. One that runs out of steps may have up to 50 meV left. The size correction (after Kumagai and Oba) uses a static permittivity of 4.8 to 6.4 by axis.", "VASP then ran HSE06 on five of the defect's structures and on the perfect cell, with the atoms held. Those are the states that were stable in r²SCAN or might become so, with any other spin that lay lowest in PBEsol but that neither of the two could hold, and the hybrid hasn't tested any other charge. The valence-band top is the perfect cell's highest level, moved by r²SCAN's step from its k-point to the true top, and the gap of 3.4 eV is HSE06's by our DFT code.", "Each charge's spin was chosen at a k-point that splits degenerate levels, and in PBEsol unless another came close there, so a higher one may be the true one. Only its likeliest places were calculated, so a lower one may have been missed. Only the nearest neighbours are listed, so longer bonds may be left out.", "The remaining notes are on the crystal's structure and ground state.", "r²SCAN puts Cu's and Ag's filled d levels too high, so such a compound's gap is typically 0.6 to 1.1 eV too narrow, and can close."], "caution": "Some of these results are doubtful; see the notes after them.", "structure": {"cell": {"a": 3.788, "c": 16.377}, "sites": [["Cu", "3a", 0, 0, 0], ["C", "3a", 0, 0, 0.1862], ["N", "3a", 0, 0, 0.115], ["S", "3a", 0, 0, 0.2876]], "relaxed_in": "r²SCAN", "starting_structure": "a calculated one from the Materials Project"}, "values": {"host_band_gap_eV": 3.42, "stable_charges": null, "transition_levels": [{"charges": "+1/-2", "above_valence_band_eV": null, "below_conduction_band_eV": null}, {"charges": "-2/-3", "above_valence_band_eV": 3.33, "below_conduction_band_eV": 0.1}]}, "ground_state": {"method": "r²SCAN", "program": "our DFT code", "energy_above_hull_meV_per_atom": 286, "magnetic_order": "none"}, "notes_on_the_results": {"notes": ["The study in r²SCAN has these doubts. The closed shell at a charge of −1 came out unstable beside a stable open one, from whose structure it wasn't started. So a lower form or spin of it may have been missed, and its energy and levels aren't settled. That charge may be the lowest in mid-gap, so the energy there isn't settled. The hybrid ran only on its structures, so a level beside a charge of −1 isn't settled here either.", "As the Fermi level rises through the gap, the defect's charge seems to go from +1 to −2, then −3. (+1/−2) isn't settled, and came out 1.69 eV above the valence-band top and 1.73 eV below the conduction-band bottom. It takes more than one electron at once (negative U), and there the charge 0 lies 0.50 eV higher and −1 lies 0.57 eV higher. (−2/−3) lies 3.33 eV above the valence-band top and 0.10 eV below the conduction-band bottom.", "Counting from the valence-band top, the study from r²SCAN's energies, in the same gap, has (+1/−2) at 1.43 eV; (−2/−3) at 3.18 eV. Not all of that study's levels are settled.", "At a charge of +1, it has 3 N at 2.04 Å. At a charge of −2, with one unpaired electron and 39% of the atoms' spin on one Cu, it has 2 C at 1.90 Å, 1 S at 2.25 Å and 2 Cu at 2.57 to 2.64 Å, and one C atom has moved 1.6 Å off its site. At a charge of −3, it has 2 C at 1.90 to 1.97 Å and 3 Cu at 2.52 to 2.77 Å, and 2 C atoms have moved 1.3 to 1.6 Å off their sites.", "At a charge of −3 at least one starting structure didn't settle, or rearranged the whole cell, and is left out. Where Cu has a partly filled d or f shell, its levels are less sure, since its structures and spins come from semilocal functionals, and a hybrid too can misplace such a shell. That near the conduction-band bottom, and at so high a charge, (−2/−3) may not lie in the gap at all, given the error of the correction for the cell's size.", "In the study in r²SCAN, the last electron at a charge of −3 is bound hardly more deeply, if at all, than one that traps itself in the perfect crystal, which gains 0.71 eV with its self-interaction avoided. So it may belong or pass to the host, and that charge may not be stable. HSE06 often makes so wide a gap too narrow, by a few tenths of an eV or, in the widest, by over 2 eV, so levels may lie further from one edge or both than is given, and one just inside the true gap may be missed."]}, "run_times": {"this_property": ["Our DFT code, r²SCAN single point (4 atoms, 196 k-points): 5 s on 4 vCPUs (Intel Xeon Platinum 8259CL).", "Our DFT code, HSE06 single point with band energies (4 atoms, 196 k-points, bands at 1 k-point): 9 s on 16 vCPUs (AMD EPYC).", "Our DFT code, r²SCAN single point with band energies (4 atoms, 320 k-points, bands at 4 k-points): 3 s on 4 vCPUs (Intel Xeon 6975P-C).", "Our DFT code, r²SCAN DFPT Γ-point phonons, permittivity and Born charges with their ground state (4 atoms, 196 k-points, further k-points of its own for the field's response): 38 s on 4 vCPUs (Intel Xeon Platinum 8259CL).", "pydefect, finite-size charge corrections, 28 runs: 2 to 5 s each on 4 vCPUs, summing to 81 s.", "Its runs, timed or not, include those on the perfect crystal, and the semilocal search for the defect's structures."]}}